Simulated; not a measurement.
{"formula": "BaRhSn4", "space_group": "Cmcm", "property": "plasma frequency and Fermi velocity", "method": {"name": "r²SCAN", "program": "The DFT code and BoltzTraP2 26.3.1", "known_error": "In our tests on 28 metals, its plasma frequencies missed the measured ones by 13% in the median and were mostly too high, most of all in the magnets Fe and FeSn, at 1.7 and 2.6 times the measured."}, "notes": ["BoltzTraP2 interpolated the bands from 2100 irreducible k-points. The sums over the Fermi surface are at 300 K, without spin–orbit coupling. The plasma frequency is Drude's, unscreened. All electrons are taken to have one mean free path λ, which isn't calculated. Correlations that make electrons heavier are left out."], "values": {"plasma_frequency_eV": 4.24, "rms_fermi_velocity_1e5_m_per_s": 6.72, "resistivity_times_mean_free_path_1e-16_ohm_m2": 19.5, "lowest_plasma_frequency_eV": 3.85, "highest_plasma_frequency_eV": 4.5, "resistivity_times_mean_free_path_along_best_axis_1e-16_ohm_m2": 17.0, "resistivity_times_mean_free_path_along_worst_axis_1e-16_ohm_m2": 23.8}, "structure": {"cell": {"a": 4.633, "b": 18.218, "c": 7.402}, "sites": [["Ba", "4c", 0, 0.3844, 0.25], ["Rh", "4c", 0, 0.714, 0.25], ["Sn", "4a", 0, 0, 0], ["Sn", "4c", 0, 0.5713, 0.25], ["Sn", "8f", 0, 0.1927, 0.0442]], "relaxed_in": "r²SCAN", "starting_structure": "a calculated one from the Alexandria database"}, "ground_state": {"method": "r²SCAN", "program": "dft", "energy_above_hull_meV_per_atom": 44, "magnetic_order": "none"}, "notes_on_the_results": {"notes": ["The plasma frequency is 4.50 eV along c, 4.35 along a and 3.85 along b, with a root mean square of 4.24. On their own k-mesh, these sums have 0.40 states per eV and atom at the Fermi level.", "The resistivity times λ is 17.0 × 10⁻¹⁶ Ω m² along c, 18.8 along a and 23.8 along b, with a harmonic mean of 19.5."]}, "run_times": {"this_property": ["r²SCAN single point with band energies, 10 runs (12 atoms, 162 k-points): from 13 s (bands at 312 k-points) to 53 s (bands at 1,050 k-points) on 16 vCPUs (AMD EPYC), summing to 5.4 min.", "BoltzTraP2, band interpolation and Boltzmann transport, 5 runs (12 atoms, 6 bands): from 4 s (51 irreducible k-points) to 45 s (2,100 irreducible k-points) on 4 vCPUs, summing to 70 s.", "Together these used 92 vCPU-minutes."]}}